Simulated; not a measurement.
{"formula": "ScNiSb", "space_group": "F-43m", "property": "vacancy", "of": {"defect": "Ni vacancy", "charge": 0}, "method": {"name": "r²SCAN supercell, relaxed in a fixed cell", "program": "dft", "known_error": "In 25 pure metals the vacancy's energy was 0.3 eV from the measured one on average and up to 1.1 eV off, and five vacancies other than O's in compounds with a gap were 0.2 to 1.1 eV too low; no alloy or metallic compound was checked, and of magnetic compounds only two oxides, whose O vacancies were 0.3 and 0.9 eV too high."}, "notes": ["It is in a supercell of 60 atoms that repeats every 11.4 Å.", "In the compound the chemical potential of Ni is at most its element's, and wherever it is lower, the vacancy costs less by as much.", "Only the neutral defect was calculated, though in a crystal with a gap a charged one may cost less.", "The values leave out spin–orbit coupling."], "caution": "The crystal's structure or ground state is in some doubt; see the notes after the results.", "structure": {"cell": {"a": 6.077}, "sites": [["Sc", "4a", 0, 0, 0], ["Ni", "4c", 0.25, 0.25, 0.25], ["Sb", "4b", 0.5, 0.5, 0.5]], "relaxed_in": "r²SCAN", "starting_structure": "a calculated one from the Materials Project"}, "values": {"formation_energy_with_its_atom_put_in_its_element_eV": 1.03, "the_same_with_no_atom_moved_eV": 1.17, "element_as": "ferromagnetic fcc Ni (space group Fm-3m)", "change_of_net_moment_muB": 0.0}, "ground_state": {"method": "r²SCAN", "program": "dft", "energy_above_hull_meV_per_atom": 0, "magnetic_order": "none"}, "notes_on_the_results": {"notes": ["Relaxing moves the nearest atoms: 4 Sc by 0.11 Å inwards; 4 Sb by 0.05 Å outwards.", "The crystal's gap in r²SCAN is 0.36 eV, and the vacancy leaves no level deep in it, and no free electrons or holes.", "A learned potential (PET-OMat) gave DFT its first guess, and found no other low minimum by pushing the atoms around this vacancy. A further starting structure for DFT had a new bond between two of the vacancy's anions. That gave no clearly lower form.", "The remaining notes are on the crystal's structure and ground state.", "Without spin–orbit coupling, a narrow gap in r²SCAN of a compound of Sb, Te, Hg or Tl can be too wide as well as too narrow."]}, "run_times": {"this_property": ["The learned potential PET-OMat, relaxations of a supercell with a vacancy (59 atoms, 1 defect position): 28 s on 16 vCPUs (Intel Xeon).", "r²SCAN relaxation in a fixed cell, 3 runs (2×2×2 k-mesh): from 12 s (59 atoms, 3 steps) to 38 s (59 atoms, 7 steps) on 16 vCPUs (AMD EPYC), summing to 69 s.", "r²SCAN single point, 5 runs (59 atoms): from 30 s to 63 s (both of those: 2×2×2 k-mesh, spin-polarised) on 16 vCPUs (AMD EPYC), summing to 3.8 min.", "r²SCAN single point, 3 runs: from 5 s (3 atoms, 160 k-points) to 39 s (59 atoms, 2×2×2 k-mesh) on 4 vCPUs (AMD EPYC), summing to 51 s.", "Together these used 89 vCPU-minutes.", "Its runs, timed or not, include those on the perfect crystal, but not any shared ones behind its element's energy."]}}